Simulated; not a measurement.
{"formula": "NaSm3SiS7", "space_group": "P6_3", "property": "Pockels effect", "method": {"name": "r²SCAN perturbation theory for χ⁽²⁾, the Raman tensors, the Born charges and the vibrations at Γ, in a clamped cell at 0 K and at low optical frequency", "program": "Our DFT code, with our own scripts for combining those by Veithen, Gonze and Ghosez's formula", "known_error": "In our tests on ten bulk crystals with gaps over 1.5 eV in r²SCAN, a main entry was typically 16% from the measured one and 0.6 to 1.3 times it, but three or four times off against films of AlN and GaN, and other entries were rougher."}, "notes": ["r is in Voigt's notation, with x along a and z along c. Symmetry gives the entries that aren't listed, and all change sign in the inverted crystal.", "Each largest value is over all polarisations of the light and directions of the field. The field's sense, which isn't given, is the one that makes r positive, and its parts' signs follow that.", "A field E changes the refractive index n by −n³rE/2.", "The tests that give the known error had no compound of Sm.", "The remaining notes are on the crystal's structure and ground state.", "Sm is calculated as trivalent, with its 4f electrons held in the core, so their moment and levels are left out. Its PAW file is pslibrary's, regenerated with an added f projector that was set by agreement with VASP.", "Sm's empty 4f level may really lie below the conduction band, and narrow the gap.", "The gap in r²SCAN is usually too narrow, unless a real 4f level lies inside it."], "values": {"largest_r_pm_per_V": 1.48, "largest_n3r_pm_per_V": 23.8, "largest_n3r_over_the_permittivity_along_the_field_pm_per_V": 1.33, "of_the_largest_r": {"light_polarised": "along c", "field": "along c", "electrons_part_pm_per_V": 0.31, "ions_part_pm_per_V": 1.17, "clamped_permittivity_along_the_field": 17.9, "vibrations_that_give_most": [{"frequency_cm-1": 138, "part_pm_per_V": 0.75, "kinetic_energy": "69% on Sm and 26% on S"}, {"frequency_cm-1": 122, "part_pm_per_V": 0.28, "kinetic_energy": "60% on S, 25% on Na and 13% on Sm"}, {"frequency_cm-1": 53, "part_pm_per_V": 0.2, "kinetic_energy": "85% on Sm and 15% on S"}]}, "r_pm_per_V": {"r33": -1.48, "r13": 0.93, "r41": -0.17, "r51": 0.04}, "electrons_parts_pm_per_V": {"r33": -0.31, "r13": -0.07, "r41": 0.0, "r51": -0.07}, "ions_parts_pm_per_V": {"r33": -1.17, "r13": 1.0, "r41": -0.17, "r51": 0.11}, "refractive_indices_for_light_polarised": {"across c": 2.504, "along c": 2.524}}, "structure": {"cell": {"a": 10.153, "c": 5.735}, "sites": [["Na", "2a", 0, 0, 0], ["Sm", "6c", 0.1255, 0.3609, 0.2697], ["Si", "2b", "1/3", "2/3", 0.8582], ["S", "2b", "1/3", "2/3", 0.4918], ["S", "6c", 0.0898, 0.2585, 0.7488], ["S", "6c", 0.1129, 0.5901, 0.0045]], "relaxed_in": "r²SCAN", "starting_structure": "a calculated one from the Materials Project"}, "ground_state": {"method": "r²SCAN", "program": "our DFT code", "energy_above_hull_meV_per_atom": 24, "magnetic_order_without_4f_moments": "none"}, "notes_on_the_results": {"notes": ["The electrons' response keeps r²SCAN's own gap, which is about 2.4 eV on its k-mesh, though a mesh can miss the band edges. The cell is clamped, as above its acoustic resonances, so the part that a piezoelectric strain adds is left out.", "The product n³r is largest for about the same light and field as r.", "The ratio of n³r to the clamped permittivity along the field is largest for about the same light and field as r."]}, "run_times": {"this_property": ["Our DFT code, r²SCAN DFPT Raman tensors and χ⁽²⁾ with their ground state (24 atoms, 36 k-points, 288-point k-mesh for the field's response in a reduced basis): 89 min on 16 vCPUs (Intel Xeon).", "Our DFT code, r²SCAN DFPT Γ-point phonons, permittivity and Born charges with their ground state (24 atoms, 45 k-points, 96-point k-mesh for the field's response in a reduced basis): 14 min on 16 vCPUs (AMD EPYC).", "Together these used 28 vCPU-hours."]}}